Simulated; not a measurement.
{"formula": "K2CuAs", "space_group": "Cmcm", "property": "phonon spectrum", "method": {"name": "harmonic phonons by finite displacements in r²SCAN+rVV10", "program": "The DFT code for the forces and phonopy 4.13 for the interpolation, with our own scripts for the force constants and sums", "known_error": "In our tests of r²SCAN on insulators without moments, the highest optical frequency at Γ, without any longitudinal shift, was typically 1.3% from the measured one (91 crystals) and the entropy at 298 K 1.2% (62), with nine in ten within about 6 and 4%, but one soft polar mode was 30% too low."}, "notes": ["The force constants are from frozen waves at 6 distinct wavevectors, on a superlattice that is at least 11 Å across.", "The LO–TO splitting is from Born charges and ε∞ found by perturbation theory with r²SCAN.", "The optical frequencies at Γ are without the shift of the longitudinal modes.", "The sums over the modes are given whether or not the crystal survives to each temperature, and leave out anharmonicity and thermal expansion.", "An instability between the calculated wavevectors could be missed, as could a weak one to a uniform strain.", "The Debye temperature is that of a Debye spectrum with the same mean frequency, and can lie far from the usual one, which rests on the sound waves.", "Wavevectors q are in the reciprocal axes of the conventional cell.", "The remaining notes are on the crystal's structure and ground state.", "The gap in r²SCAN+rVV10 is typically 20 to 30% too narrow, by our tests."], "caution": "Some of these results are doubtful; see the notes after them.", "structure": {"cell": {"a": 9.944, "b": 7.527, "c": 5.786}, "sites": [["K", "8g", 0.169, 0.3544, 0.25], ["Cu", "4a", 0, 0, 0], ["As", "4c", 0, 0.7589, 0.25]], "relaxed_in": "r²SCAN+rVV10", "starting_structure": "a calculated one from the Materials Project"}, "values": {"has_imaginary_modes": false, "highest_frequency_cm-1": 292, "optical_frequencies_at_gamma_cm-1": [66, 71, 94, 94, 96, 98, 98, 101, 105, 106, 108, 121, 130, 133, 137, 140, 149, 172, 199, 254, 283], "highest_longitudinal_frequency_at_gamma_cm-1": 292, "frequencies_at_zone_boundary_cm-1": {"q = (1, 0, 0)": [37, 40, 42, 67, 72, 72, 73, 95, 95, 105, 106, 108, 116, 118, 126, 126, 131, 137, 140, 163, 170, 199, 254, 283], "q = (1/2, 1/2, 1/2)": [43, 43, 70, 70, 78, 78, 81, 81, 94, 94, 97, 97, 106, 106, 119, 119, 141, 141, 156, 156, 186, 186, 270, 270], "q = (0, 0, 1/2)": [47, 47, 61, 61, 74, 74, 74, 74, 99, 99, 101, 101, 115, 115, 122, 122, 145, 145, 145, 145, 184, 184, 274, 274], "q = (1/2, 1/2, 0)": [52, 54, 65, 68, 69, 80, 86, 88, 88, 95, 101, 106, 109, 111, 120, 128, 130, 137, 149, 159, 168, 200, 254, 288], "q = (1, 0, 1/2)": [63, 63, 69, 69, 78, 78, 83, 83, 91, 91, 93, 93, 111, 111, 131, 131, 133, 133, 150, 150, 182, 182, 272, 272]}, "dispersion_cm-1": {"(ζ, 0, 0)": {"ζ = 0": [0, 0, 0, 66, 71, 94, 96, 97, 98, 99, 101, 105, 106, 108, 126, 130, 133, 137, 149, 165, 172, 199, 254, 283], "ζ = 1/4*": [10, 13, 34, 65, 78, 87, 93, 94, 96, 102, 103, 106, 108, 108, 120, 126, 137, 141, 142, 168, 172, 199, 254, 283], "ζ = 1/2*": [23, 26, 60, 62, 74, 85, 85, 93, 96, 102, 106, 108, 108, 113, 118, 122, 131, 137, 146, 170, 171, 198, 254, 283], "ζ = 3/4*": [35, 37, 48, 68, 71, 77, 77, 94, 95, 106, 108, 110, 114, 116, 120, 121, 130, 137, 144, 166, 171, 199, 254, 283], "ζ = 1": [37, 40, 42, 67, 72, 72, 73, 95, 95, 105, 106, 108, 116, 118, 126, 126, 131, 137, 140, 163, 170, 199, 254, 283]}, "(0, ζ, 0)": {"ζ = 0": [0, 0, 0, 70, 71, 94, 94, 96, 98, 99, 105, 106, 108, 121, 126, 130, 136, 137, 140, 149, 172, 199, 254, 292], "ζ = 1/4": [13, 30, 41, 67, 74, 82, 93, 93, 96, 101, 103, 109, 117, 118, 118, 127, 135, 138, 139, 154, 171, 199, 254, 291], "ζ = 1/2*": [16, 52, 65, 68, 68, 79, 82, 85, 95, 97, 103, 109, 113, 117, 124, 128, 137, 139, 139, 154, 168, 201, 254, 289], "ζ = 3/4*": [32, 49, 53, 64, 67, 75, 82, 93, 95, 96, 107, 109, 111, 124, 125, 128, 134, 134, 140, 159, 169, 199, 254, 286], "ζ = 1": [37, 40, 42, 67, 72, 72, 73, 95, 95, 105, 106, 108, 116, 118, 126, 126, 131, 137, 140, 163, 170, 199, 254, 283]}, "(0, 0, ζ)": {"ζ = 0": [0, 0, 0, 66, 71, 94, 94, 96, 98, 101, 105, 106, 108, 115, 121, 130, 133, 137, 140, 149, 172, 199, 265, 283], "ζ = 1/8*": [12, 21, 24, 65, 69, 90, 92, 96, 96, 100, 105, 105, 107, 114, 122, 132, 133, 140, 140, 149, 171, 198, 266, 283], "ζ = 1/4*": [24, 40, 44, 63, 65, 82, 85, 91, 96, 99, 104, 104, 107, 114, 121, 133, 139, 143, 143, 149, 172, 195, 267, 281], "ζ = 3/8*": [36, 57, 57, 58, 62, 76, 78, 85, 97, 100, 101, 102, 111, 115, 119, 131, 143, 143, 145, 148, 177, 190, 270, 278], "ζ = 1/2": [47, 47, 61, 61, 74, 74, 74, 74, 99, 99, 101, 101, 115, 115, 122, 122, 145, 145, 145, 145, 184, 184, 274, 274]}}, "density_of_states": {"bin_width_cm-1": 20, "percent_of_modes": [0, 2, 8, 14, 19, 17, 13, 9, 4, 5, 0, 0, 2, 4, 2]}, "mean_frequency_cm-1": 120, "mean_frequency_by_element_cm-1": {"K": 109, "Cu": 124, "As": 138}, "debye_temperature_of_the_mean_frequency_K": 231, "widest_gap_cm-1": 53, "branch_groups": [{"branches": 22, "range_cm-1": [0, 201], "kinetic_energy_percent": {"K": 54, "As": 24, "Cu": 21}}, {"branches": 2, "range_cm-1": [254, 292], "kinetic_energy_percent": {"Cu": 65, "As": 34}}], "zero_point_energy_meV_per_atom": 22.4, "vibrational_free_energy_meV_per_atom": {"50 K": 21, "100 K": 15, "200 K": -12, "298 K": -50, "600 K": -210, "1000 K": -484}, "vibrational_entropy_J_per_K_mol_atoms": {"50 K": 6.6, "100 K": 17.5, "200 K": 32.4, "298 K": 41.9, "600 K": 59.0, "1000 K": 71.7}, "isochoric_heat_capacity_J_per_K_mol_atoms": {"50 K": 11.6, "100 K": 19.3, "200 K": 23.2, "298 K": 24.1, "600 K": 24.7, "1000 K": 24.9}, "isochoric_specific_heat_at_298_K_J_per_g_K": 0.445, "mean_on_site_force_constant_N_per_m": {"K": 30, "Cu": 82, "As": 106}, "rms_displacement_along_one_axis_at_298_K_Å": null, "rms_displacement_along_one_axis_at_0_K_Å": null, "rms_displacement_by_axis_at_298_K_Å": null}, "ground_state": {"method": "r²SCAN+rVV10", "program": "dft", "energy_above_hull_meV_per_atom": 0, "magnetic_order": "none"}, "notes_on_the_results": {"notes": ["No mode is imaginary at the wavevectors that were calculated. Between them the interpolation dips to 9i cm⁻¹ in a few modes, which is probably its own error. Calculated directly at q = (0, 1/4, 0), where it gave 9i, the lowest mode is 13 cm⁻¹.", "The zone's boundary is listed only where a wave doubles the cell. The softest mode there has 53% of its kinetic energy on K and 47% on As, and moves the atoms mostly along a.", "The displacements are unsettled and may be far off, and the sums at 50 to 200 K are less sure than the rest, since they rest on the longest waves, which the interpolation makes too soft.", "The dispersion's lines are in the reciprocal axes of the conventional cell, and run from Γ up to the wave that doubles the primitive cell. A point with * is interpolated, which is least sure for the lowest branches, and can make a real mode imaginary. At ζ = 0 the longitudinal modes have their shift for that direction. Here the interpolation may well make the lowest modes too soft."]}, "run_times": {"this_property": ["r²SCAN+rVV10 single point, 2 runs (8 atoms): 14 s (144 k-points) and 17 s (128 k-points) on 4 vCPUs (AMD EPYC).", "r²SCAN+rVV10 single point, 42 runs: from 9 s (8 atoms, 128 k-points) to 94 s (64 atoms, 18 k-points) on 16 vCPUs (AMD EPYC), summing to 15 min.", "r²SCAN DFPT permittivity and Born charges with their ground state (8 atoms, 96 k-points, further k-points of its own for the field's response): 41 s on 16 vCPUs (AMD EPYC).", "phonopy, phonon spectrum and thermal properties from given force constants (8 atoms): 2 s on 4 vCPUs (AMD EPYC).", "phonopy, phonon density of states from given force constants (8 atoms): 2 s on 4 vCPUs (AMD EPYC).", "phonopy, phonon dispersion from given force constants (8 atoms): 1 s on 4 vCPUs (AMD EPYC).", "Together these used 4.1 vCPU-hours."]}}